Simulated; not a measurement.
{"formula": "Pt3Zn2Ga", "space_group": "P-3m1", "property": "orbital make-up of the electronic states", "method": {"name": "r²SCAN, with Löwdin's projections of the states", "program": "our DFT code", "known_error": "In our tests on 61 crystals, our DFT code and VASP agreed within 0.05 eV on a centre and 1 point on a share nine times in ten, but another choice of orbitals often changes a share by 10 to 60% of itself, and typically moves a centre by 0.1 eV, or by 0.3 for an early metal's d and 0.7 for a metal's p."}, "notes": ["Our DFT code projects the states on free atoms' orbitals, made orthogonal by Löwdin's method, and our own script averages over energy, so counts and shares are approximate.", "A shell's centre is the mean energy of the middle 80% of its filled states, over all its element's atoms, and its marks are the means around their 10% and 90% points. Its count includes its share of the bonds, so a formally empty shell has one too.", "In our tests against measurement (in arXiv:1505.05245 and arXiv:2007.11150), r²SCAN put the d states of Zn and Cd 1.6 to 3.2 eV too high.", "Energies are from the Fermi level, and states are counted down to −12 eV, or −17 for Zn 3d, Ga 4s and Ga 4p. A shell may have gaps between its marks, so its centre is a mean and needn't be a level. Weight in a distant band can pull a mark far out, and the centre too.", "Densities of states are of both spins, and are converged to about 5%, except beside narrow peaks and in dips. Those at the Fermi level are averaged over about 0.1 eV, so beside a steep edge they take in its tail.", "The rest of the states lies in shells that aren't named, such as most elements' outer s, or in no orbital, as between the atoms. Most metals' empty p shells aren't projected on, so their neighbours' counts and shares take in part of that weight.", "These states are calculated without spin–orbit coupling, which would split Pt 5d."], "caution": "The crystal's structure or ground state is in some doubt; see the notes after the results.", "values": {"filled_shells": {"Pt 5d": {"electrons_per_atom": 9.2, "centre_eV": -3.73, "lower_mark_eV": -6.4, "upper_mark_eV": -1.9}, "Zn 3d": {"electrons_per_atom": 10.0, "centre_eV": -7.75, "lower_mark_eV": -8.2, "upper_mark_eV": -6.6}, "Ga 4s": {"electrons_per_atom": 1.2, "centre_eV": -8.19, "lower_mark_eV": -10.5, "upper_mark_eV": -3.1}, "Ga 4p": {"electrons_per_atom": 2.6, "centre_eV": -4.93, "lower_mark_eV": -8.4, "upper_mark_eV": -1.0}}, "states_at_the_fermi_level_per_eV_per_atom": 0.42, "mean_states_per_eV_per_atom_in_ranges_from_the_fermi_level": {"−1.5 to 0 eV": 0.3, "−0.3 to 0 eV": 0.46, "0 to 0.3 eV": 0.37, "0 to 1.5 eV": 0.3}, "shares_at_the_fermi_level_percent": {"Pt 5d": 49, "Ga 4p": 16, "Ga 4s": 3, "Zn 3d": 1, "the rest": 31}, "states_at_the_fermi_level_per_eV_per_atom_of_its_element": {"Pt 5d": 0.41, "Zn 3d": 0.009, "Ga 4s": 0.075, "Ga 4p": 0.4}}, "structure": {"cell": {"a": 4.329, "c": 5.307}, "sites": [["Pt", "1a", 0, 0, 0], ["Pt", "2d", "1/3", "2/3", 0.3449], ["Zn", "2d", "1/3", "2/3", 0.8459], ["Ga", "1b", 0, 0, 0.5]], "relaxed_in": "r²SCAN", "starting_structure": "a calculated one from the Alexandria database"}, "ground_state": {"method": "r²SCAN", "program": "our DFT code", "energy_above_hull_meV_per_atom": 86, "magnetic_order": "none"}, "notes_on_the_results": {"notes": ["Within 1.5 eV of the Fermi level the density of states, per eV and atom and averaged over about 0.1 eV, is highest (0.60) at −0.35 eV. It stays above half of that from −0.53 to +0.68 eV. Within 1.5 eV of the Fermi level it is lowest (0.12) at −0.90 eV.", "The remaining notes are on the crystal's structure and ground state.", "Another structure of this formula, one from Alexandria in space group Cmmm, lies 56 meV per atom below the crystal."]}, "run_times": {"this_property": ["Our DFT code, r²SCAN single point with density of states (6 atoms, 700 k-points, 4,212-point k-mesh for the density of states): 22 s on 16 vCPUs (Intel Xeon)."]}}